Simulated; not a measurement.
{"formula": "ScHfPt4Si2", "space_group": "Amm2", "property": "relaxed structure and formation energy", "method": {"name": "r²SCAN", "program": "our DFT code", "known_error": "On alloys and other crystals with few anions or none in our tests, it missed measured formation enthalpies by 0.05 eV per atom and volumes by 1.5% on average. Its competing phases and elements may have used any of our builds. Put on one zero, their energies agreed within 0.13 meV per atom in nine of ten, but about one magnetic run in fifty ended in another state."}, "notes": ["A learned potential took the relaxation's first steps, and DFT finished it. No distortion of lower symmetry was looked for, except any that an order of spins or orbitals brings, so the crystal may be unstable against one.", "The values with spin–orbit coupling rest on a further run, with no atom moved. All the others leave it out. In our tests on six compounds, our DFT code and VASP differed by 0.01 eV per atom on average in the coupling's effect on the formation energy.", "The hull is built from a list of measured and predicted phases of these elements, in the same method. Most of those were relaxed by a learned potential and then loosely by DFT, which in a few left the potential's cell as it was.", "In our tests the cohesive energies of 22 transition metals missed by 0.4 eV per atom on average, and a compound carries its elements' errors in proportion.", "The states at the Fermi level are averaged over about 0.1 eV.", "A label such as Pt1 counts that element's sites, in the structure's order.", "The formation energy is relative to hcp Sc (ferromagnetic in r²SCAN, unlike the real metal; the moments lower that metal by about 40 meV per Sc atom), hcp Hf, fcc Pt and diamond Si.", "Our list of phases has no other structure of this formula, so none was compared."], "structure": {"cell": {"a": 6.91, "b": 3.792, "c": 9.693}, "sites": [["Sc", "2a", 0, 0, 0], ["Hf", "2b", 0.5, 0, 0.1072], ["Pt", "4c", 0.2033, 0, 0.6924], ["Pt", "4c", 0.2986, 0, 0.414], ["Si", "2a", 0, 0, 0.2836], ["Si", "2b", 0.5, 0, 0.824]], "relaxed_in": "r²SCAN", "before_relaxation": {"source": "a calculated one from the Open Quantum Materials Database", "space_group": "Amm2", "cell": {"a": 6.966, "b": 3.794, "c": 9.78}, "sites": [["Sc", "2a", 0, 0, 0], ["Hf", "2b", 0.5, 0, 0.1056], ["Pt", "4c", 0.2031, 0, 0.6907], ["Pt", "4c", 0.299, 0, 0.4144], ["Si", "2a", 0, 0, 0.2834], ["Si", "2b", 0.5, 0, 0.8228]]}}, "values": {"formation_energy_eV_per_atom": -1.162, "energy_above_hull_meV_per_atom": 7, "cohesive_energy_eV_per_atom": 6.47, "band_gap_eV": 0.0, "states_at_fermi_level_per_eV_per_atom": 0.28, "unenhanced_sommerfeld_coefficient_mJ_per_K2_per_mol_of_atoms": 0.66, "density_g_per_cm3": 13.86, "volume_Å3_per_atom": 15.88, "magnetic_order": "none", "formation_energy_with_spin_orbit_eV_per_atom": -1.144, "band_gap_with_spin_orbit_eV": 0.0, "states_at_fermi_level_with_spin_orbit_per_eV_per_atom": 0.28, "dimensions_of_bonding": 3, "is_polar": true, "nearest_neighbours_Å": {"Pt–Si": 2.41, "Hf–Si": 2.75, "Sc–Si": 2.75}, "neighbours": {"Sc": "3 Si (1 at 2.75 and 2 at 2.83 Å), 10 Pt (4 at 2.92, 4 at 3.01 and 2 at 3.30 Å) and 2 Hf at 3.61 Å", "Hf": "3 Si (1 at 2.75 and 2 at 2.83 Å), 10 Pt (4 at 2.91, 4 at 3.01 and 2 at 3.28 Å) and 2 Sc at 3.61 Å", "Pt1": "3 Si (1 at 2.41 and 2 at 2.52 Å), 4 Pt (1 at 2.78, 1 at 2.81 and 2 at 2.94 Å), 2 Hf at 2.91 Å and 3 Sc (2 at 3.01 and 1 at 3.30 Å) [distorted cuboctahedron]", "Pt2": "3 Si (1 at 2.42 and 2 at 2.51 Å), 4 Pt (2 at 2.78 and 2 at 2.94 Å), 2 Sc at 2.92 Å and 3 Hf (2 at 3.01 and 1 at 3.28 Å) [distorted cuboctahedron]", "Si1": "6 Pt (2 at 2.42 and 4 at 2.52 Å) and 3 Sc (1 at 2.75 and 2 at 2.83 Å)", "Si2": "6 Pt (2 at 2.41 and 4 at 2.51 Å) and 3 Hf (1 at 2.75 and 2 at 2.83 Å)"}, "shortest_distances_of_other_pairs_Å": {"Sc–Sc": 3.79, "Hf–Hf": 3.79, "Si–Si": 3.79}, "lowest_mixture_of_other_formulas": [{"formula": "Sc2Pt3Si2", "space_group": "Pbam", "share_of_atoms": 0.438, "formation_energy_eV_per_atom": -1.274, "structure_is_from": "the Materials Project"}, {"formula": "HfPt5Si", "space_group": "P4/mmm", "share_of_atoms": 0.328, "formation_energy_eV_per_atom": -1.035, "structure_is_by_analogy": true}, {"formula": "HfPtSi", "space_group": "Pnma", "share_of_atoms": 0.234, "formation_energy_eV_per_atom": -1.163, "structure_is_from": "the Materials Project"}], "energy_above_that_mixture_meV_per_atom": 7}, "notes_on_the_results": {"notes": ["The relaxed crystal is itself among the listed phases, one from OQMD.", "No lower state came from starting with parallel spins."]}, "run_times": {"relaxation_and_ground_state": ["The learned potential PET-MAD, first guess at the structure, which DFT may not use (8 atoms): 18 s on 4 vCPUs (AMD EPYC).", "Our DFT code, r²SCAN single point, 5 runs (8 atoms): from 13 s (240 k-points, spin-polarised, light settings) to 32 s (750 k-points) on 4 vCPUs, summing to 97 s.", "Our DFT code, r²SCAN relaxation (8 atoms, 288 k-points, 6 steps): 14 s on 16 vCPUs (AMD EPYC).", "Our DFT code, r²SCAN single point with band energies (8 atoms, 384 k-points, bands at 295 k-points): 17 s on 16 vCPUs (Intel Xeon).", "Our DFT code, r²SCAN single point with density of states (8 atoms, 144 k-points, 1,152-point k-mesh for the density of states): 30 s on 4 vCPUs (AMD EPYC).", "Our DFT code, r²SCAN+SOC single point with density of states (8 atoms, 144 k-points, 1,152-point k-mesh for the density of states): 29 s on 16 vCPUs (Intel Xeon).", "Together these used 26 vCPU-minutes."]}}